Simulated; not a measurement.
{"formula": "UPS", "space_group": "P4/nmm", "property": "electric field gradients and quadrupole couplings", "method": {"name": "r²SCAN", "program": "dft", "known_error": "In our tests on 74 crystals, none a known magnet or with a U, 83 quadrupole couplings lay typically 10% from the measured ones, but small ones can be far off, and in four salts with nearly degenerate d orbitals Fe's Mössbauer splittings were mostly 1.6 to 3 times too large."}, "notes": ["The gradients are for atoms at rest. Vzz is the tensor's principal value of largest size. A coupling is the size of eQVzz/h, for the isotope's tabulated quadrupole moment Q (Stone, IAEA, INDC(NDS)-0833, 2021).", "Spin–orbit coupling is left out, which can move the gradients at and beside U. In our tests it moved some heavy elements' by next to nothing, and Bi's in Bi₂Se₃ by over half.", "The gradients are those of the magnetic state, whose order, uneven filling of the orbitals or slight distortion can give a site a gradient or an asymmetry that the structure's symmetry forbids. Where it makes a site's atoms differ, the largest is given. An NQR line leaves out the hyperfine field of that order, which would split it.", "The remaining notes are on the crystal's structure and ground state.", "A real form can lie above another if it is made at high pressure or temperature. DFT can also misrank two forms, as r²SCAN puts rutile above anatase, and hcp Co above bcc.", "A partly filled 5f shell has several states in r²SCAN, and a calculation can end in one that is up to 0.1 eV per atom above the lowest, with another gap and another ranking of the magnetic orders. In our tests, r²SCAN's volumes for metals with moments on uranium ran from 4% too small to 7% too large.", "DFT can miss strong correlation in the 5f bands of uranium, so the real states at the Fermi level may be quite different.", "r²SCAN can give a metal moments that are too large, or that the real one lacks, and can choose the wrong order."], "caution": "Some of these results are doubtful; see the notes after them.", "values": {"sites": {"U": {"Vzz_1e21_V_per_m2": null}, "P": {"Vzz_1e21_V_per_m2": -12.2, "asymmetry": 0.0}, "S": {"Vzz_1e21_V_per_m2": -0.98, "asymmetry": 0.0, "Vzz_axis": "along c (towards a neighbouring U)", "isotope": "33S", "quadrupole_coupling_size_MHz": 1.65, "highest_NQR_line_MHz": 0.826}}}, "structure": {"origin_choice": 2, "cell": {"a": 3.805, "c": 8.289}, "sites": [["U", "2c", 0.25, 0.25, 0.2703], ["P", "2a", 0.75, 0.25, 0], ["S", "2c", 0.25, 0.25, 0.6301]], "relaxed_in": "r²SCAN", "starting_structure": "a measured one from the Crystallography Open Database"}, "ground_state": {"method": "r²SCAN", "program": "dft", "energy_above_hull_meV_per_atom": 21, "magnetic_order": "ferromagnetic", "kind_of_order_is_decided_in_this_method": false}, "notes_on_the_results": {"notes": ["In 10²¹ V/m², Vzz comes out as +9.56 (asymmetry 0.00) at U. That isn't given as a value, since the f shell may be partly filled, and this calculation can't be relied on for which of its orbitals are filled.", "By Löwdin's projections, S's p orbital along the axis of Vzz holds 1.53 electrons, and the two across it 1.49 each on average. These counts move charge from anions to cations, so they compare only between sites with like neighbours, and to about 0.03 electron. In our tests an imbalance of under 0.2 electron followed the gradient poorly.", "At P, a coarser mesh of k-points may change the gradient by up to a quarter, or by 0.04 × 10²¹ V/m² where it is small.", "The remaining notes are on the crystal's structure and ground state.", "The crystal lies 21 meV per atom above another structure of this formula, one from our own calculations in space group I4mm.", "The ground state's moments on uranium are the spins alone, without the orbital moments that spin–orbit coupling brings. The real moments on uranium, and their order, may be quite different, and in many such metals they vanish.", "The magnetic order is undecided, since the lowest states are too close to rank with confidence.", "Spin–orbit coupling takes the ground state's density of states at the Fermi level from 0.46 to 0.60 per eV per atom."]}, "run_times": {"this_property": ["r²SCAN single point with electric field gradients, 2 runs (6 atoms, spin-polarised): 34 s (1,568 k-points) and 47 s (3,150 k-points) on 16 vCPUs (AMD EPYC).", "r²SCAN single point (6 atoms, 784 k-points, spin-polarised): 62 s on 4 vCPUs (AMD EPYC).", "Together these used 26 vCPU-minutes."]}}